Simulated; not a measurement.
{"formula": "Ba3SrIn2", "space_group": "Pmc2_1", "property": "electric field gradients and quadrupole couplings", "method": {"name": "r²SCAN", "program": "dft", "known_error": "These runs use the DFT code's usual PAW data, as the ground state did."}, "notes": ["The gradients are for atoms at rest. Vzz is the tensor's principal value of largest size. A coupling is the size of eQVzz/h, for the isotope's tabulated quadrupole moment Q (Stone, IAEA, INDC(NDS)-0833, 2021). A site's number counts its element's sites in the structure's order.", "Spin–orbit coupling is left out, which can move the gradients at and beside In. In our tests it moved some heavy elements' by next to nothing, and Bi's in Bi₂Se₃ by over half.", "The gradients are those of the magnetic state, whose order, uneven filling of the orbitals or slight distortion can give a site a gradient or an asymmetry that the structure's symmetry forbids. Where it makes a site's atoms differ, the largest is given. An NQR line leaves out the hyperfine field of that order, which would split it."], "caution": "Some of these results are doubtful; see the notes after them.", "structure": {"cell": {"a": 5.883, "b": 10.968, "c": 8.051}, "sites": [["Ba", "2a", 0, 0.0615, 0], ["Ba", "2a", 0, 0.3241, 0.3514], ["Ba", "2b", 0.5, 0.1769, 0.7002], ["Sr", "2b", 0.5, 0.4419, 0.0478], ["In", "2a", 0, 0.36, 0.7983], ["In", "2b", 0.5, 0.1484, 0.251]], "relaxed_in": "r²SCAN", "starting_structure": "a calculated one from the Alexandria database"}, "values": {"sites": {"Ba1": {"Vzz_1e21_V_per_m2": 5.31, "asymmetry": 0.45, "isotope": "137Ba", "quadrupole_coupling_size_MHz": 30.3, "highest_NQR_line_MHz": 15.6}, "Ba2": {"Vzz_1e21_V_per_m2": 2.48, "asymmetry": 0.71, "isotope": "137Ba", "quadrupole_coupling_size_MHz": 14.2, "highest_NQR_line_MHz": 7.66}, "Ba3": {"Vzz_1e21_V_per_m2": -4.12, "asymmetry": 0.36, "isotope": "137Ba", "quadrupole_coupling_size_MHz": 23.5, "highest_NQR_line_MHz": 12.0}, "Sr": {"Vzz_1e21_V_per_m2": 1.15, "asymmetry": 0.06, "isotope": "87Sr", "quadrupole_coupling_size_MHz": 8.46, "highest_NQR_line_MHz": 1.41}, "In1": {"Vzz_1e21_V_per_m2": 7.37, "asymmetry": 1.0, "isotope": "115In", "quadrupole_coupling_size_MHz": 138, "highest_NQR_line_MHz": 21.0}, "In2": {"Vzz_1e21_V_per_m2": 4.59, "asymmetry": 0.25, "Vzz_axis": "towards a neighbouring Ba", "isotope": "115In", "quadrupole_coupling_size_MHz": 85.7, "highest_NQR_line_MHz": 14.2}}}, "ground_state": {"method": "r²SCAN", "program": "dft", "energy_above_hull_meV_per_atom": 16, "magnetic_order": "antiferromagnetic", "kind_of_order_is_decided_in_this_method": false}, "notes_on_the_results": {"notes": ["By Löwdin's projections in the DFT code, In1's p orbital along the axis of Vzz holds 0.72 electrons, and the two across it 0.83 each on average; In2's p orbital along the axis of Vzz holds 0.75 electrons, and the two across it 0.82 each on average. These counts move charge from anions to cations, so they compare only between sites with like neighbours, and to about 0.03 electron. In our tests an imbalance of under 0.2 electron followed the gradient poorly.", "At Ba1, Ba2, Ba3 and Sr, a coarser mesh of k-points may change the gradient by up to a quarter, or by 0.04 × 10²¹ V/m² where it is small.", "Where the asymmetry is near 1, Vzz's sign and axis say little.", "The remaining notes are on the crystal's structure and ground state.", "The magnetic order is undecided, since the lowest states are too close to rank with confidence. Only some starts reach its moments, and DFT often gives such a metal moments that the real one lacks, so this one's may not be real."]}, "run_times": {"this_property": ["r²SCAN single point with electric field gradients (24 atoms, 192 k-points, spin-polarised): 12 min on 16 vCPUs (Intel Xeon).", "r²SCAN single point with electric field gradients on a coarser k-mesh as a check (24 atoms, 100 k-points, spin-polarised): 7.7 min on 16 vCPUs (Intel Xeon).", "r²SCAN single point, 2 runs (24 atoms, 100 k-points, spin-polarised): 4.6 to 9.4 min each on 16 vCPUs (AMD EPYC).", "Together these used 9.0 vCPU-hours."]}}